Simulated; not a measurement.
{"formula": "Sr3YNi2O8", "space_group": "Amm2", "property": "magnetic ground state among collinear orders", "method": {"name": "r²SCAN+U (U = 2.4 eV on Ni)", "program": "dft", "known_error": "On oxides and halides with a U in our tests, it told rightly whether a magnet has a net moment or is an antiferromagnet in 158 of 184, missed measured ordered moments by 0.3 μB on average, and gave an order to 10 of 11 that really have none. Its competing phases and elements may have used any of our builds. Put on one zero, their energies agreed within 0.13 meV per atom in nine of ten, but about one magnetic run in fifty ended in another state."}, "notes": ["The moments are spins alone, and a site's is that within a sphere whose radius is about 0.4 of its atom's shortest bond.", "A label such as Ni1 counts that element's sites, in the structure's order.", "The polarisation is averaged over about 0.1 eV."], "caution": "Some of these results are doubtful; see the notes after them.", "structure": {"cell": {"a": 5.362, "b": 5.36, "c": 12.085}, "sites": [["Sr", "2a", 0, 0, 0], ["Sr", "2a", 0, 0, 0.2842], ["Sr", "2b", 0.5, 0, 0.4955], ["Y", "2b", 0.5, 0, 0.7731], ["Ni", "2a", 0, 0, 0.6404], ["Ni", "2b", 0.5, 0, 0.1372], ["O", "2a", 0, 0, 0.4842], ["O", "2a", 0, 0, 0.7999], ["O", "2b", 0.5, 0, 0.2958], ["O", "2b", 0.5, 0, 0.9656], ["O", "8f", 0.2596, 0.2401, 0.6472]], "relaxed_in": "r²SCAN+U (U = 2.4 eV on Ni)", "starting_structure": "a guess, made by putting other elements into another crystal's structure, and relaxing or resizing it with learned potentials"}, "values": {"magnetic_order": "ferromagnetic", "kind_of_order_is_decided_in_this_method": false, "net_moment_μB_per_formula_unit": 1.0, "magnetisation_T": 0.067, "site_moments_μB": {"Ni1": 0.79, "Ni2": 0.96, "O1": -0.09, "O2": -0.08, "O3": -0.15, "O4": -0.05, "O5": -0.1}, "spin_polarisation_at_fermi_level_percent": 100, "whole_band_gap_of_the_insulating_spin_eV": 1.76, "list_of_orders": [{"order": "parallel spins", "energy_meV_per_magnetic_atom": 0}, {"order": "spins opposed in none of the Ni1–Ni2 pairs at 3.79 Å, none of the Ni2–Ni2 pairs at 5.36 Å and all of the Ni1–Ni2 pairs at 6.57 Å", "energy_meV_per_magnetic_atom": 2.4}, {"order": "spins opposed in all of the Ni2–Ni2 pairs at 5.36 Å (1.0 μB on only half of the Ni)", "energy_meV_per_magnetic_atom": 82}, {"order": "spins opposed in all of the Ni1–Ni2 pairs at 3.79 Å, none of the Ni2–Ni2 pairs at 5.36 Å and all of the Ni1–Ni2 pairs at 6.57 Å (0.3 μB on Ni)", "energy_meV_per_magnetic_atom": 217}]}, "ground_state": {"method": "r²SCAN+U", "program": "dft", "energy_above_hull_meV_per_atom": 31}, "notes_on_the_results": {"notes": ["By their coarse meshes of k-points, the list's energies can be several meV off.", "The magnetic order is undecided, since the lowest states are too close to rank with confidence. One of them has opposed spins and no net moment, and the values are for another. The pairs that O bridges at over 140° are Ni–O–Ni at 3.79 Å (172°).", "This is the lowest state found from 11 collinear starts. The list's distances and energies, per Ni, are from rougher runs with fewer k-points, on the structure relaxed from parallel spins. With the full k-points, and relaxed only where that promised a gain, the best other state lies 2.1 meV per Ni higher. The list leaves out further states, from +85 up.", "The electrons with a U may settle in several states, and this is the lowest that a search found in this cell.", "It is a half-metal, with its gap in the minority spin.", "The crystal comes out as a metal with its U, which suits insulators: a U favours moments, and an order of charges or orbitals that would open a gap can be missed."]}}